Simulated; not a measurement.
{"formula": "CsCu2Br3", "space_group": "Cmcm", "property": "orbital make-up of the electronic states", "method": {"name": "r²SCAN+rVV10, with Löwdin's projections of the states", "program": "our DFT code", "known_error": "In our tests on 61 crystals, our DFT code and VASP agreed within 0.05 eV on a centre and 1 point on a share nine times in ten, but another choice of orbitals often changes a share by 10 to 60% of itself, and typically moves a centre by 0.1 eV, or by 0.3 for an early metal's d and 0.7 for a metal's p."}, "notes": ["Our DFT code projects the states on free atoms' orbitals, made orthogonal by Löwdin's method, and our own script averages over energy, so counts and shares are approximate.", "A shell's centre is the mean energy of the middle 80% of its filled states, over all its element's atoms, and its marks are the means around their 10% and 90% points. Its count includes its share of the bonds, so a formally empty shell has one too.", "Energies are from the valence-band top, and states are counted down to −12 eV, or −17 for Cs 5p and Br 4p. A shell may have gaps between its marks, so its centre is a mean and needn't be a level. Weight in a distant band can pull a mark far out, and the centre too.", "The shares of the highest filled and the lowest empty state are means over any states that are degenerate with them. Those within 0.3 eV can differ, since a flatter band nearby can outweigh that state.", "The empty d shell of Cs isn't projected on, so the other atoms' shares take in part of that weight.", "These states are calculated without spin–orbit coupling, which would split Br 4p and Cs 5p.", "The remaining notes are on the crystal's structure and ground state.", "r²SCAN binds monovalent Cu in halides too weakly against divalent Cu and the metal, by 0.3 to 0.5 eV for each Cu atom in our tests against measurement. So it makes the real CuCl, CuBr and CuI unstable, and halides with less Cu too stable.", "r²SCAN+rVV10 puts Cu's and Ag's filled d levels too high, so such a compound's gap is typically 1 to 2 eV too narrow, and can close."], "caution": "Some of these results are doubtful; see the notes after them.", "structure": {"cell": {"a": 9.556, "b": 12.222, "c": 5.733}, "sites": [["Cs", "4c", 0, 0.1679, 0.25], ["Cu", "8e", 0.365, 0, 0], ["Br", "4c", 0, 0.6316, 0.25], ["Br", "8g", 0.2201, 0.8839, 0.25]], "relaxed_in": "r²SCAN+rVV10", "starting_structure": "a measured one from the Crystallography Open Database"}, "values": {"filled_shells": {"Cs 5p": {"electrons_per_atom": 6.0, "centre_eV": -8.51, "lower_mark_eV": -8.6, "upper_mark_eV": -8.3}, "Cu 3d": {"electrons_per_atom": 9.9, "centre_eV": -1.23, "lower_mark_eV": -3.2, "upper_mark_eV": -0.4}, "Br 4p": {"electrons_per_atom": 5.6, "centre_eV": -3.73, "lower_mark_eV": -5.4, "upper_mark_eV": -1.1}}, "shares_within_0.3_eV_of_the_valence_band_top_percent": {"Cu 3d": 68, "Br 4p": 30, "the rest": 1}, "shares_within_0.3_eV_of_the_conduction_band_bottom_percent": {"Br 4p": 16, "Cu 3d": 2, "the rest": 83}, "shares_of_the_highest_filled_state_percent": {"Cu 3d": 64, "Br 4p": 35, "the rest": 1}, "shares_of_the_lowest_empty_state_percent": {"Br 4p": 13, "Cu 3d": 1, "the rest": 86}}, "ground_state": {"method": "r²SCAN+rVV10", "program": "our DFT code", "energy_above_hull_meV_per_atom": 1, "magnetic_order": "none"}, "notes_on_the_results": {"notes": ["The highest energy at which Cs 5p holds most of the states is −8.39 eV, and the next band begins 2.25 eV above that.", "The rest of the states lies in shells that aren't named, such as most elements' outer s, or in no orbital, as between the atoms. At the conduction-band bottom it is so large that the named shells are a poor description. Most metals' empty p shells aren't projected on, so their neighbours' counts and shares take in part of that weight.", "The remaining notes are on the crystal's structure and ground state.", "Its volume ends 5% smaller than in the measured structure from which it began, which is beyond the usual error."]}, "run_times": {"this_property": ["Our DFT code, r²SCAN+rVV10 single point with density of states (12 atoms, 80 k-points, 640-point k-mesh for the density of states): 30 s on 16 vCPUs (AMD EPYC)."]}}